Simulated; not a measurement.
{"formula": "TlIn2TiBr6", "space_group": "P-1", "property": "relaxed structure and formation energy", "method": {"name": "r²SCAN+U+rVV10 (U = 1.4 eV on Ti)", "program": "our DFT code", "known_error": "On oxides and halides with a U in our tests, it missed measured formation enthalpies by 0.03 eV per atom and volumes by 2% on average. Its competing phases and elements may have used any of our builds. Put on one zero, their energies agreed within 0.13 meV per atom in nine of ten, but about one magnetic run in fifty ended in another state."}, "notes": ["A learned potential took the relaxation's first steps, and DFT finished it. No distortion of lower symmetry was looked for, except any that an order of spins or orbitals brings, so the crystal may be unstable against one.", "The values with spin–orbit coupling rest on a further run, with no atom moved and the spins started along c. All the others leave it out. In our tests on six compounds, our DFT code and VASP differed by 0.01 eV per atom on average in the coupling's effect on the formation energy.", "The hull is built from a list of measured and predicted phases of these elements, in the same method. Most of those were relaxed by a learned potential and then loosely by DFT, which in a few left the potential's cell as it was.", "The energies of the metals with a U, and of O₂, F₂ and Cl₂, each have a shift that is fitted to measured formation enthalpies.", "A label such as Br1 counts that element's sites, in the structure's order.", "The formation energy is relative to hcp Tl, fcc In, Ti's fitted energy and solid Br₂.", "Our list of phases has no other structure of this formula, so none was compared.", "In our tests on five chlorides and bromides, the gap in r²SCAN with a U was up to 1.5 eV too narrow.", "r²SCAN+U+rVV10 can choose the wrong magnetic order, or give one to a crystal that really has none.", "A U can give moments to a compound with one d electron that really has none, as it does the metal SrVO₃, and VO₂, whose ions really pair.", "With a U, an order of the d orbitals can distort a crystal far more than it really does."], "caution": "Some of these results are doubtful; see the notes after them.", "values": {"formation_energy_eV_per_atom": -1.027, "energy_above_hull_meV_per_atom": 39, "band_gap_eV": 1.31, "gap_is_direct": false, "least_direct_gap_eV": 1.47, "density_g_per_cm3": 4.83, "volume_Å3_per_atom": 33.04, "magnetic_order": "ferromagnetic", "kind_of_order_is_decided_in_this_method": false, "net_moment_μB_per_formula_unit": 1.0, "formation_energy_with_spin_orbit_eV_per_atom": -1.004, "band_gap_with_spin_orbit_eV": 1.3, "dimensions_of_bonding": 3, "is_polar": false, "nearest_neighbours_Å": {"Ti–Br": 2.56, "In–Br": 3.12, "Tl–Br": 3.24}, "neighbours": {"Tl": "6 Br (2 at 3.24 and 4 at 3.25 Å)", "In": "6 Br at 3.12 to 3.50 Å [3 more Br at 4.20 to 4.32 Å]", "Ti": "6 Br (2 at 2.56, 2 at 2.60 and 2 at 2.61 Å) [TiBr₆ octahedron]", "Br1": "1 Ti at 2.56 Å, 1 Tl at 3.25 Å and 2 In at 3.26 and 3.50 Å", "Br2": "1 Ti at 2.61 Å, 2 In at 3.12 and 3.40 Å and 1 Tl at 3.25 Å", "Br3": "1 Ti at 2.60 Å, 2 In at 3.21 and 3.33 Å and 1 Tl at 3.24 Å"}, "shortest_distances_of_other_pairs_Å": {"In–Ti": 3.89}, "lowest_mixture_of_other_formulas": [{"formula": "TlInBr3", "space_group": "P-3", "share_of_atoms": 0.5, "formation_energy_eV_per_atom": -0.956, "structure_is_by_analogy": true}, {"formula": "TiBr2", "space_group": "P-3m1", "share_of_atoms": 0.3, "formation_energy_eV_per_atom": -1.465, "structure_is_from": "the Materials Project"}, {"formula": "InBr", "space_group": "Cmcm", "share_of_atoms": 0.2, "formation_energy_eV_per_atom": -0.741, "structure_is_from": "the Materials Project"}], "energy_above_that_mixture_meV_per_atom": 39}, "structure": {"cell": {"a": 7.24, "b": 7.254, "c": 7.302, "alpha": 70.35, "beta": 70.56, "gamma": 70.9}, "sites": [["Tl", "1a", 0, 0, 0], ["In", "2i", 0.2732, 0.2545, 0.2531], ["Ti", "1h", 0.5, 0.5, 0.5], ["Br", "2i", 0.1776, 0.3737, 0.6731], ["Br", "2i", 0.3249, 0.8251, 0.6296], ["Br", "2i", 0.3718, 0.679, 0.175]], "relaxed_in": "r²SCAN+U+rVV10 (U = 1.4 eV on Ti)", "before_relaxation": {"source": "a calculated one from the Alexandria database", "space_group": "R3", "cell": {"a": 7.929, "c": 20.134}, "sites": [["Tl", "3a", 0, 0, 0], ["In", "3a", 0, 0, 0.2021], ["In", "3a", 0, 0, 0.7149], ["Ti", "3a", 0, 0, 0.5099], ["Br", "9b", 0.0241, 0.749, 0.5894], ["Br", "9b", 0.0845, 0.3753, 0.1059]]}}, "notes_on_the_results": {"notes": ["The crystal's relaxation moved far from the starting structure.", "The crystal's relaxation began in space group R3 with 10 atoms in the primitive cell, and didn't keep that symmetry.", "Through its 6 Br, Tl shares edges with 6 In, and corners with 6 Ti. Through its 6 Br, In shares a face with 1 Ti, edges with 3 Tl and 3 In, and corners with 3 Ti. Through its 6 Br, Ti shares faces with 2 In, and corners with 6 Tl and 6 In.", "The magnetic order is undecided, since the lowest states are too close to rank with confidence. The spins lie 7.2 Å or more apart and hardly couple, so they would be paramagnetic at all but the lowest temperatures.", "The gap depends on the order: in r²SCAN+U+rVV10 and on the same k-points, another state, with opposed spins and no net moment, has a gap that is 0.21 eV wider.", "Occupations of the d shells' natural orbitals, out of 1 for each spin, with U = 1.4 eV on Ti: Ti, majority 0.99, 0.30, 0.24, 0.11 × 2 and minority 0.25, 0.22, 0.09 × 2, 0.06.", "The electrons with a U may settle in several states, and this is the lowest that a search found in this cell. The orbitals with a U have less symmetry than the starting structure, and the atoms were free to follow.", "The band gap is indirect, from the zone-boundary point k = (0.5, 0.5, 0.5) to the zone-boundary point k = (0, 0.5, 0). Both edges of the gap belong to the majority spin. The least direct gap within one spin lies at the zone-boundary point k = (0.5, 0.5, 0.5). Here k is in the reciprocal axes of the conventional cell."]}, "run_times": {"relaxation_and_ground_state": ["The learned potential PET-MAD, first guess at the structure, which DFT may not use (10 atoms): 19 s on 4 vCPUs (Intel Xeon).", "Our DFT code, r²SCAN+U+rVV10 single point (10 atoms, 3×3×3 k-mesh, spin-polarised): 68 s on 4 vCPUs (Intel Xeon).", "Our DFT code, r²SCAN+U+rVV10 search for the lowest filling of the orbitals, 3 runs (10 atoms, spin-polarised, light settings): from 4.1 min (8 k-points) to 11 min (2×2×2 k-mesh) on 4 vCPUs (Intel Xeon), summing to 20 min.", "Our DFT code, r²SCAN+U+rVV10 single point, 6 runs (10 atoms): from 23 s (36 k-points, light settings) to 66 s (3×3×3 k-mesh, spin-polarised) on 4 vCPUs (Intel Xeon), summing to 4.2 min.", "Our DFT code, r²SCAN+U+rVV10 single point, 17 runs (spin-polarised): from 10 s (10 atoms, 36 k-points, light settings) to 70 s (20 atoms, 64 k-points, light settings) on 16 vCPUs, summing to 8.1 min.", "Our DFT code, r²SCAN+U+rVV10 relaxation, 6 runs (spin-polarised): from 30 s (10 atoms, 144 k-points, 2 steps) to 2.6 min (20 atoms, 72 k-points, 2 steps) on 16 vCPUs, summing to 9.2 min.", "Our DFT code, r²SCAN+U+rVV10 single point with band energies, 4 runs (10 atoms, spin-polarised): from 17 s (3×3×3 k-mesh, bands at 16 k-points) to 59 s (144 k-points, bands at 146 k-points) on 16 vCPUs (Intel Xeon), summing to 2.5 min.", "Our DFT code, r²SCAN+U+rVV10+SOC single point with band energies (10 atoms, 3×3×3 k-mesh, bands at 16 k-points): 37 s on 16 vCPUs (Intel Xeon).", "Together these used 7.1 vCPU-hours."]}}